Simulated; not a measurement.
{"formula": "Sc2MgRh5B2", "space_group": "P4/mbm", "property": "plasma frequency and Fermi velocity", "method": {"name": "r²SCAN", "program": "The DFT code and BoltzTraP2 26.3.1", "known_error": "In our tests on 28 metals, its plasma frequencies missed the measured ones by 13% in the median and were mostly too high, most of all in the magnets Fe and FeSn, at 1.7 and 2.6 times the measured."}, "notes": ["BoltzTraP2 interpolated the bands from 3544 irreducible k-points. The sums over the Fermi surface are at 300 K, without spin–orbit coupling. The plasma frequency is Drude's, unscreened. All electrons are taken to have one mean free path λ, which isn't calculated. Correlations that make electrons heavier are left out."], "structure": {"cell": {"a": 9.391, "c": 3.039}, "sites": [["Sc", "4g", 0.1761, 0.6761, 0], ["Mg", "2a", 0, 0, 0], ["Rh", "2c", 0, 0.5, 0.5], ["Rh", "8j", 0.0706, 0.221, 0.5], ["B", "4g", 0.3752, 0.8752, 0]], "relaxed_in": "r²SCAN", "starting_structure": "a calculated one from the Alexandria database"}, "values": {"plasma_frequency_eV": 3.25, "rms_fermi_velocity_1e5_m_per_s": 3.64, "resistivity_times_mean_free_path_1e-16_ohm_m2": 18.3, "lowest_plasma_frequency_eV": 3.0, "highest_plasma_frequency_eV": 3.7, "resistivity_times_mean_free_path_along_best_axis_1e-16_ohm_m2": 13.0, "resistivity_times_mean_free_path_along_worst_axis_1e-16_ohm_m2": 22.8}, "ground_state": {"method": "r²SCAN", "program": "dft", "energy_above_hull_meV_per_atom": 0, "magnetic_order": "none"}, "notes_on_the_results": {"notes": ["The plasma frequency is 3.00 eV in the ab plane and 3.70 along c, with a root mean square of 3.25. On their own k-mesh, these sums have 0.41 states per eV and atom at the Fermi level.", "The resistivity times λ is 22.8 × 10⁻¹⁶ Ω m² in the ab plane and 13.0 along c, with a harmonic mean of 18.3."]}, "run_times": {"this_property": ["r²SCAN single point with band energies, 17 runs (20 atoms, 162 k-points): from 13 s (bands at 96 k-points) to 49 s (bands at 672 k-points) on 16 vCPUs, summing to 11 min.", "BoltzTraP2, band interpolation and Boltzmann transport, 5 runs (20 atoms): from 4 s (14 bands, 45 irreducible k-points) to 15 s (15 bands, 1,344 irreducible k-points) on 4 vCPUs (AMD EPYC), summing to 34 s.", "BoltzTraP2, band interpolation and Boltzmann transport (20 atoms, 16 bands, 3,544 irreducible k-points): 71 s on 32 vCPUs (Intel Xeon).", "Together these used 3.5 vCPU-hours."]}}